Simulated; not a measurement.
{"formula": "CsLiPu2F8", "space_group": "P2/m", "property": "refractive index and optical absorption", "method": {"name": "r²SCAN by independent particles, moved to HSE06's gap, without excitons, local fields, phonons or spin–orbit coupling", "program": "dft", "known_error": "We have no test on magnets, and in our tests on 54 other crystals with direct gaps over 1.2 eV, it missed the refractive index measured below the gap by 3% on average."}, "notes": ["Spin–orbit coupling, which is left out, splits a partly filled f shell, and may change the gap and this spectrum markedly.", "The onsets share the error of HSE06's gap. We have no test on such magnets, and in our tests on four magnetic dioxides of actinides HSE06 missed the measured gap by 0.3 eV on average.", "Coordinates of k are in the reciprocal axes of the conventional cell.", "The remaining notes are on the crystal's structure and ground state.", "A partly filled 5f shell has several states in r²SCAN, and a calculation can end in one that is up to 0.1 eV per atom above the lowest, with another gap and another ranking of the magnetic orders.", "r²SCAN puts the filled 5f levels of plutonium too high and the empty ones too low, so the real gap may be much wider than r²SCAN's, as it was by 1.5 to 2 eV in our tests of three dioxides.", "With spin–orbit coupling a gap in r²SCAN is usually too narrow, so it needn't be nearer the real one than the gap without.", "r²SCAN can choose the wrong magnetic order, or give one to a crystal that really has none."], "caution": "Some of these results are doubtful; see the notes after them.", "structure": {"cell": {"a": 6.664, "b": 4.111, "c": 7.709, "beta": 102.64}, "sites": [["Cs", "1a", 0, 0, 0], ["Li", "1c", 0, 0, 0.5], ["Pu", "2n", 0.451, 0.5, 0.7336], ["F", "2m", 0.2114, 0, 0.6911], ["F", "2m", 0.3877, 0, 0.253], ["F", "2n", 0.2779, 0.5, 0.4405], ["F", "2n", 0.3049, 0.5, 0.9873]], "relaxed_in": "r²SCAN", "starting_structure": "a calculated one from the Alexandria database"}, "values": {"refractive_index_at_long_wavelengths": 1.53, "electronic_permittivity": 2.34, "refractive_index_at_589_nm": 1.54, "refractive_index_at_589_nm_by_polarisation": {"along a": 1.53, "along b": 1.55, "perpendicular to the ab plane": 1.56}, "birefringence_at_long_wavelengths": 0.027, "birefringence_at_589_nm": 0.031, "abbe_number": 52, "onset_of_direct_absorption_at_1_per_μm_eV": 3.62, "onset_above_band_gap_eV": 0.02, "onset_of_direct_absorption_at_10_per_μm_eV": 6.55, "direct_absorption_at_589_nm_per_μm": 0, "efficiency_of_an_ideal_solar_cell_0.5_μm_thick_by_direct_absorption_percent": 0.8}, "ground_state": {"method": "r²SCAN", "program": "dft", "energy_above_hull_meV_per_atom": 109, "magnetic_order": "ferromagnetic", "kind_of_order_is_decided_in_this_method": false}, "notes_on_the_results": {"notes": ["Every transition is moved up by 2.63 eV, which makes the least direct gap 3.59 eV, as in HSE06. That is also its band gap.", "The transition across r²SCAN's least direct gap, at the zone-boundary point k = (0.5, 0, 0), is forbidden or nearly so: its Kane energy 2|p|²/m is under 0.01 eV. No transition at that point up to 3.0 eV higher has a mean Kane energy of 1 eV.", "Some polarisation reaches 1 per μm at 3.60 eV, and each has done so by 6.00 eV. But they don't all reach it at once until 6.20 eV.", "Up to 11 eV, the mean ε₂, smoothed by 0.1 eV, has peaks of 0.23 at 4.3 eV and 0.64 at 7.0 eV.", "The shift exceeds the gap that it corrects, so the strength of the absorption near the edge is uncertain. Where that absorption is strong, the index is uncertain too, even at long wavelengths. In a magnet one shift for all transitions is crude, and those within an ion's own shell, which colour many such crystals, are missing. With Pu, spin–orbit coupling could lower the edge by anything from almost nothing to about 1.2 eV, and no value from this spectrum is corrected for that. If p, d or f levels of Pu form a band edge, spin–orbit coupling mixes them, which can brighten a weak or forbidden transition, though not one that parity forbids, and can shrink the spread between polarisations. r²SCAN misplaces the f levels of Pu, so the transitions from or to them are unreliable.", "The remaining notes are on the crystal's structure and ground state.", "The crystal's relaxation moved far from the starting structure.", "The crystal's relaxation began in space group P-1 with 12 atoms in the primitive cell, and ended within 0.03 Å of the higher symmetry of space group P2/m.", "The ground state's moments on plutonium are the spins alone, without the orbital moments that spin–orbit coupling brings. The real moments on plutonium, and their order, may be quite different, or they may vanish.", "The magnetic order is undecided, since the lowest states are too close to rank with confidence."]}, "run_times": {"this_property": ["HSE06 single point with band energies, 2 runs (12 atoms, 45 k-points, bands at 9 k-points, spin-polarised): 5.6 to 8.1 min each on 16 vCPUs (Intel Xeon).", "PBEsol+U single point, 2 runs (12 atoms, 12 k-points, spin-polarised): 33 to 62 s each on 4 vCPUs (Intel Xeon).", "PBEsol+U search for the lowest filling of the orbitals (12 atoms, 12 k-points, spin-polarised, light settings): 91 s on 4 vCPUs (Intel Xeon).", "r²SCAN single point with independent-particle optics, 2 runs (12 atoms, 192 k-points, spin-polarised): 77 s (1 k-point for the optics, 41 empty bands) and 10 min (66 empty bands, k·p interpolation between the k-points) on 16 vCPUs (Intel Xeon).", "Together these used 6.9 vCPU-hours."]}}